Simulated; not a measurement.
{"series": "The complex stacking fault on (1 1 1), with a shift of 1/6[-2 1 1] in L1₀ crystals", "what_changes": "the crystal", "about": "These values are gathered from the members' own records, and the series may have further members that aren't given here. A pair of members is compared in the methods that have both. The methods disagree on it if two put it in opposite orders, each by more than any stated margin, and it's otherwise too close to tell if one is within that margin. Signs are counted likewise. A percentage is null where the mean size is within the margin. Agreement between methods doesn't show that they're right.", "quantities": [{"quantity": "the fault's energy, in mJ/m²", "methods_and_checks": [{"for": ["TiAl"], "about": "r²SCAN relaxed a member in the DFT code, with plane waves and PAW, and any other functional is a single point on that structure, scaled to its own volume but for HSE06 and TASK. This method missed its check against measurements. On 15 faults in eight ordered metals the median error was 41% (57 mJ/m²), 13 were too high, seven of them twofold or more, and only 52 of 75 pairs were in the right order."}, {"for": ["FeNi", "FePt", "CoPt"], "about": "This method missed its check against measurements. On 15 faults in eight ordered metals the median error was 41% (57 mJ/m²), 13 were too high, seven of them twofold or more, and only 52 of 75 pairs were in the right order."}], "members": [{"member": "TiAl", "note": "For 1 of the structures r²SCAN's search found a state with moments on most atoms of an element, of up to 0.6 μB, and up to 0.7 meV an atom lower. The host isn't a magnet, so that was taken as the functional's error, and the state without spin is given.", "r2SCAN": 393.0, "PBEsol": 346.0, "RPBE": 333.0, "LDA": 370.0}, {"member": "FeNi"}, {"member": "FePt"}, {"member": "CoPt"}]}]}